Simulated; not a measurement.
{"formula": "Rb4PbBr6", "space_group": "R-3c", "property": "electronic permittivity and Born charges", "method": {"name": "HSE06 perturbation theory, with the ions held, on the structure from r²SCAN+rVV10", "program": "dft", "known_error": "In our tests of HSE06 on 19 crystals without moments, the electronic permittivity was typically 2% from the measured one, and at worst 35% too low."}, "notes": ["The indices and the reflectance, at normal incidence, hold well below the gap and above the vibrations, and the polarisability is by Clausius and Mossotti's relation. A single permittivity is a mean over directions, and the single index and the reflectance follow from the mean electronic permittivity. The principal indices are listed lowest first, and the birefringence is their spread.", "Tensors have x along a and y in the plane of a and b, and a Born tensor is that of the atom at its site's listed position, with a row for each direction of the field. An element's sites are numbered in the structure's order.", "The structure's stability wasn't tested in HSE06.", "The values leave out spin–orbit coupling.", "The remaining notes are on the crystal's structure and ground state.", "Without spin–orbit coupling, the gap in r²SCAN+rVV10 of a halide of Tl or Pb is typically about 10% too narrow.", "With spin–orbit coupling a gap in r²SCAN+rVV10 is usually too narrow, so it needn't be nearer the real one than the gap without."], "structure": {"cell": {"a": 13.19, "c": 16.374}, "sites": [["Rb", "6a", 0, 0, 0.25], ["Rb", "18e", 0.3823, 0, 0.25], ["Pb", "6b", 0, 0, 0], ["Br", "36f", 0.0338, 0.2004, 0.3931]], "relaxed_in": "r²SCAN+rVV10", "starting_structure": "a measured one from the Crystallography Open Database"}, "values": {"electronic_permittivity": 2.96, "refractive_index": 1.72, "principal_refractive_indices": [1.72, 1.72, 1.725], "birefringence": 0.004, "reflectance_below_the_gap": 0.07, "electronic_polarisability_Å3_per_formula_unit": 38.8, "electronic_permittivity_tensor": [[2.96, 0, 0], [0, 2.96, 0], [0, 0, 2.97]], "born_charges_e": [{"site": "Rb1", "mean": 1.14, "tensor": [[0.93, 0, 0], [0, 0.93, 0], [0, 0, 1.57]]}, {"site": "Rb2", "mean": 1.25, "tensor": [[1.23, 0, 0], [0, 1.37, 0.18], [0, 0.14, 1.16]]}, {"site": "Pb", "mean": 3.05, "tensor": [[3.0, 0.08, 0], [-0.08, 3.0, 0], [0, 0, 3.13]]}, {"site": "Br", "mean": -1.32, "tensor": [[-1.04, 0.32, -0.23], [0.24, -1.57, 0.51], [-0.23, 0.52, -1.36]]}]}, "ground_state": {"method": "r²SCAN+rVV10", "program": "dft", "energy_above_hull_meV_per_atom": 0, "magnetic_order": "none"}, "run_times": {"this_property": ["HSE06 single point (22 atoms, 4 k-points): 14 s on 16 vCPUs (AMD EPYC).", "HSE06 DFPT permittivity and Born charges with their ground state (22 atoms, 4 k-points, further k-points of its own for the field's response): 52 s on 32 vCPUs (AMD EPYC).", "Together these used 31 vCPU-minutes."]}}